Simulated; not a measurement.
{"material": "amorphous Mg₀.₈Al₀.₂O₁.₁ on SiGe₃", "family": "amorphous insulators on silicon, germanium and other cubic channels", "design": {"channel": "SiGe3", "host": "Mg", "guest": "Al", "share": 0.2, "nitrogen": 0}, "what": "one periodic stack of amorphous Mg₀.₈Al₀.₂O₁.₁ and SiGe₃(001), with two interfaces", "formula": "Al14Mg56Ge64O93Si24", "method": "A stack is periodic, with two abrupt interfaces on SiGe₃(001), and has no native oxide, interlayer, hydrogen or fixed charge. The insulator has just enough extra anions to take the electrons of the faces' cut bonds. The channel is an unstrained, ordered cell of eight atoms, and not a random alloy. The insulator was melted and quenched between the faces by the learned potential PET-MAD, with every mass set to 25 u, under restraints that keep the channel whole, its back bonds free of anions, the anions apart and the film unpolarised. Then r²SCAN relaxed it for up to about eight steps at one k-point, with the channel's inner planes held, and lined up the two sides by the potentials at their atoms. The insulator's edges are medians over 6 cells of the glass alone, which PET-MAD quenched and r²SCAN relaxed. They are from PBE0 with 1/ε∞ of exact exchange, in one snapshot of PET-MAD's zero-point and 300 K vibrations. The channel's edges are HSE06's at r²SCAN's lattice, with the valence edge raised as spin–orbit coupling raises r²SCAN's. The code is our DFT code, but for the channel's lattice and spin–orbit shift and the glass's ε∞, which are VASP's.", "check_against_measurements": {"summary": "This method failed its check, against internal photoemission from one group on 12 channels and photoemission from seven groups on silicon. Between channels, a change in the insulator's conduction edge over the channel's valence edge was 0.68 eV off (root mean square), where 0.5 was allowed and predicting no change gives 0.70. A change of insulator was 0.69 eV off for electrons, against 0.64, and 0.87 for holes, against 0.92. Without silica, both were about twice as far off as predicting no change. Against internal photoemission, the conduction edges of insulators other than silica lay 0.5 eV too low on silicon, on average, and 0.5 eV too high on germanium. Barriers for holes were 0.7 eV too high on average, and Al₂O₃'s and HfO₂'s on silicon 0.9 to 2.3 eV too high. Nine of the alloy channels weren't compared, SiGe among them. The channel's gap, which the barrier for electrons subtracts, is unchecked, as are the density, the permittivity and the bonds.", "properties": {}}, "caveats": ["The potential feels no long-range field, and it sets where the ions near the interface end up, and so the interface's dipole. Melting eight pairs again in r²SCAN moved their mean barriers by up to 0.7 eV, and the standard errors leave that out.", "A stack has a gap if r²SCAN gives it over 0.3 eV at its one k-point. The others are averaged in, and the mean is unsound if they are the majority.", "By our own rule, a cell is partly crystallised if its cations' strongest Bragg peak is over half a perfect crystal's. Glassy ones have 0.15 to 0.4 of it, and some lie between.", "The hybrid's gaps of these glasses can miss those of real films by about 2 eV either way. Silica's is 9.9 eV against a measured 8.9 (Afanas'ev and Stesmans, 2000)."], "this_stack": {"electron_barrier_ev": 2.185, "hole_barrier_ev": 3.066, "r2scan_gap_at_one_k_point_ev": 1.121}, "mean_of_all_stacks": {"electron_barrier_ev": 1.978, "hole_barrier_ev": 3.273, "percent_with_a_gap": 100.0}, "partly_crystallised": false, "strongest_bragg_peak_of_the_cations": 0.248, "mean_atom_of_the_channel_faces": {"bonds_to_insulator_anions": 2.062, "bonds_to_insulator_cations": 0.188, "bonds_along_the_face": 0.0, "share_with_under_four_bonds": 0.0}, "largest_force_left_ev_angstrom": 0.462, "quench_ps": 14.4, "structure_from_learned_potential": {"lattice_angstrom": [[11.229, 0.0, 0.0], [0.0, 11.229, 0.0], [0.0, 0.0, 31.346]], "sites_fractional": [["Ge", 0.0158, 0.0051, 0.4385], ["Ge", 0.2253, 0.2116, 0.4526], ["Ge", 0.0305, 0.523, 0.4423], ["Ge", 0.2359, 0.7404, 0.4439], ["Ge", 0.5305, 0.009, 0.4453], ["Ge", 0.741, 0.23, 0.4497], ["Ge", 0.5226, 0.505, 0.4466], ["Ge", 0.7454, 0.7195, 0.4481], ["Ge", 0.3778, 0.1189, 0.405], ["Ge", 0.3757, 0.6165, 0.4038], ["Ge", 0.8792, 0.131, 0.4007], ["Ge", 0.8777, 0.6171, 0.3994], ["Si", 0.1353, 0.3676, 0.4038], ["Si", 0.1319, 0.8729, 0.3965], ["Si", 0.6323, 0.3683, 0.4029], ["Si", 0.6406, 0.8688, 0.4038], ["Si", 0.254, 0.001, 0.3577], ["Si", 0.2513, 0.4948, 0.3592], ["Si", 0.7533, 0.9994, 0.3592], ["Si", 0.7485, 0.4938, 0.3581], ["Ge", 0.0033, 0.2579, 0.3579], ["Ge", 0.999, 0.7504, 0.3568], ["Ge", 0.4996, 0.2511, 0.3597], ["Ge", 0.5024, 0.751, 0.3605], ["Ge", 0.1264, 0.1236, 0.3134], ["Ge", 0.3736, 0.3764, 0.3134], ["Ge", 0.1264, 0.6236, 0.3134], ["Ge", 0.3736, 0.8764, 0.3134], ["Ge", 0.6264, 0.1236, 0.3134], ["Ge", 0.8736, 0.3764, 0.3134], ["Ge", 0.6264, 0.6236, 0.3134], ["Ge", 0.8736, 0.8764, 0.3134], ["Ge", 0.0014, 0.9986, 0.2677], ["Ge", 0.2486, 0.2514, 0.2677], ["Ge", 0.0014, 0.4986, 0.2677], ["Ge", 0.2486, 0.7514, 0.2677], ["Ge", 0.5014, 0.9986, 0.2677], ["Ge", 0.7486, 0.2514, 0.2677], ["Ge", 0.5014, 0.4986, 0.2677], ["Ge", 0.7486, 0.7514, 0.2677], ["Ge", 0.3736, 0.1236, 0.2229], ["Ge", 0.3736, 0.6236, 0.2229], ["Ge", 0.8736, 0.1236, 0.2229], ["Ge", 0.8736, 0.6236, 0.2229], ["Si", 0.1264, 0.3764, 0.2229], ["Si", 0.1264, 0.8764, 0.2229], ["Si", 0.6264, 0.3764, 0.2229], ["Si", 0.6264, 0.8764, 0.2229], ["Si", 0.2486, 0.9986, 0.1791], ["Si", 0.2486, 0.4986, 0.1791], ["Si", 0.7486, 0.9986, 0.1791], ["Si", 0.7486, 0.4986, 0.1791], ["Ge", 0.0014, 0.2514, 0.1791], ["Ge", 0.0014, 0.7514, 0.1791], ["Ge", 0.5014, 0.2514, 0.1791], ["Ge", 0.5014, 0.7514, 0.1791], ["Ge", 0.1264, 0.1236, 0.1343], ["Ge", 0.3736, 0.3764, 0.1343], ["Ge", 0.1264, 0.6236, 0.1343], ["Ge", 0.3736, 0.8764, 0.1343], ["Ge", 0.6264, 0.1236, 0.1343], ["Ge", 0.8736, 0.3764, 0.1343], ["Ge", 0.6264, 0.6236, 0.1343], ["Ge", 0.8736, 0.8764, 0.1343], ["Ge", 0.9993, 0.0059, 0.0862], ["Ge", 0.2521, 0.2501, 0.0864], ["Ge", 0.0007, 0.499, 0.0847], ["Ge", 0.2411, 0.7583, 0.088], ["Ge", 0.5001, 0.004, 0.0846], ["Ge", 0.7465, 0.2536, 0.0862], ["Ge", 0.5024, 0.4976, 0.0897], ["Ge", 0.746, 0.7554, 0.0903], ["Ge", 0.3757, 0.1311, 0.0354], ["Ge", 0.3668, 0.6245, 0.0486], ["Ge", 0.8794, 0.1358, 0.0377], ["Ge", 0.8587, 0.6287, 0.0436], ["Si", 0.1435, 0.3844, 0.04], ["Si", 0.1274, 0.8879, 0.0406], ["Si", 0.6425, 0.3997, 0.0441], ["Si", 0.6397, 0.8849, 0.043], ["Si", 0.2243, 0.0243, 0.992], ["Si", 0.2828, 0.4956, 0.9963], ["Si", 0.7781, 0.9858, 0.9957], ["Si", 0.7335, 0.5859, 0.9832], ["Ge", 0.0396, 0.2525, 0.9908], ["Ge", 0.9759, 0.7718, 0.0025], ["Ge", 0.4979, 0.2965, 0.9999], ["Ge", 0.5111, 0.7398, 0.0103], ["O", 0.0148, 0.3289, 0.5678], ["O", 0.0819, 0.5605, 0.8863], ["Mg", 0.3585, 0.6999, 0.7587], ["O", 0.0176, 0.2524, 0.6626], ["O", 0.8089, 0.7406, 0.6628], ["O", 0.8699, 0.3311, 0.7955], ["Mg", 0.1869, 0.8381, 0.8364], ["O", 0.8126, 0.7186, 0.4998], ["O", 0.5025, 0.3586, 0.7453], ["O", 0.2497, 0.2847, 0.5014], ["O", 0.3716, 0.2502, 0.6016], ["Mg", 0.1146, 0.9912, 0.9007], ["Al", 0.5118, 0.235, 0.7837], ["O", 0.6018, 0.4852, 0.8999], ["O", 0.8998, 0.9304, 0.7234], ["Al", 0.7706, 0.2572, 0.8351], ["Mg", 0.1464, 0.6971, 0.9174], ["Al", 0.7893, 0.8881, 0.6864], ["Mg", 0.3509, 0.1132, 0.8628], ["Mg", 0.564, 0.0853, 0.5327], ["Mg", 0.0341, 0.4625, 0.6073], ["O", 0.9803, 0.6058, 0.5728], ["Mg", 0.663, 0.3638, 0.5353], ["Mg", 0.8753, 0.1918, 0.7572], ["O", 0.9791, 0.4665, 0.4909], ["Mg", 0.4135, 0.8517, 0.5343], ["O", 0.0812, 0.8376, 0.5448], ["Al", 0.0029, 0.2752, 0.8876], ["O", 0.2019, 0.4224, 0.6208], ["Mg", 0.5955, 0.8715, 0.8645], ["Al", 0.3023, 0.6874, 0.6654], ["O", 0.8526, 0.7817, 0.7987], ["Mg", 0.4494, 0.3845, 0.9089], ["O", 0.2842, 0.8116, 0.49], ["O", 0.3063, 0.7742, 0.8869], ["O", 0.7181, 0.0489, 0.9549], ["O", 0.4161, 0.0233, 0.6694], ["Al", 0.3181, 0.9356, 0.6997], ["O", 0.638, 0.1155, 0.467], ["O", 0.7651, 0.9099, 0.8794], ["Mg", 0.1505, 0.1517, 0.6849], ["O", 0.5393, 0.2514, 0.5407], ["O", 0.5236, 0.1093, 0.752], ["Mg", 0.0748, 0.8757, 0.6911], ["O", 0.6197, 0.8727, 0.8023], ["O", 0.5697, 0.7002, 0.8718], ["O", 0.2435, 0.6636, 0.6132], ["Mg", 0.8567, 0.5033, 0.7814], ["Mg", 0.3515, 0.068, 0.6079], ["O", 0.2984, 0.9475, 0.5658], ["O", 0.4833, 0.9714, 0.4963], ["O", 0.6386, 0.5072, 0.6546], ["O", 0.4636, 0.6752, 0.6616], ["Al", 0.6899, 0.5881, 0.8683], ["Mg", 0.1229, 0.6697, 0.5385], ["O", 0.2473, 0.6919, 0.8072], ["O", 0.9366, 0.0947, 0.5728], ["O", 0.8622, 0.3422, 0.8807], ["O", 0.8218, 0.8364, 0.5746], ["Mg", 0.5843, 0.1113, 0.9213], ["O", 0.2299, 0.5572, 0.9541], ["O", 0.1787, 0.0793, 0.627], ["O", 0.1186, 0.3271, 0.8527], ["Mg", 0.5515, 0.2244, 0.6033], ["O", 0.288, 0.2575, 0.6939], ["O", 0.7002, 0.1885, 0.8833], ["Mg", 0.1115, 0.5906, 0.7477], ["O", 0.4633, 0.7854, 0.9567], ["O", 0.0493, 0.3315, 0.9388], ["Al", 0.4908, 0.5333, 0.6404], ["O", 0.7402, 0.2937, 0.5944], ["Mg", 0.957, 0.6915, 0.8433], ["Mg", 0.8489, 0.789, 0.9187], ["O", 0.7407, 0.6008, 0.7346], ["Mg", 0.4508, 0.1744, 0.6999], ["Mg", 0.7596, 0.4625, 0.6138], ["O", 0.8255, 0.104, 0.8118], ["O", 0.8335, 0.6388, 0.8828], ["O", 0.0527, 0.1716, 0.774], ["O", 0.2426, 0.8327, 0.6674], ["O", 0.9961, 0.6958, 0.9535], ["O", 0.4929, 0.4526, 0.4987], ["Mg", 0.1649, 0.8976, 0.6062], ["Mg", 0.8841, 0.9701, 0.6071], ["O", 0.5551, 0.2689, 0.9468], ["O", 0.061, 0.9152, 0.7932], ["O", 0.767, 0.0126, 0.651], ["Mg", 0.115, 0.389, 0.5232], ["Al", 0.3102, 0.3307, 0.6444], ["O", 0.3866, 0.8643, 0.7422], ["O", 0.4099, 0.4309, 0.6688], ["Mg", 0.3895, 0.3326, 0.5389], ["Al", 0.9591, 0.8311, 0.7625], ["O", 0.4705, 0.9868, 0.8948], ["Mg", 0.5812, 0.4697, 0.7883], ["Mg", 0.6997, 0.7447, 0.5509], ["Mg", 0.1798, 0.0465, 0.7776], ["O", 0.211, 0.0202, 0.8452], ["O", 0.9869, 0.1145, 0.8861], ["O", 0.3854, 0.4028, 0.9758], ["Mg", 0.5308, 0.5767, 0.5405], ["O", 0.2197, 0.5203, 0.5392], ["Al", 0.2784, 0.5302, 0.5899], ["Mg", 0.889, 0.6156, 0.6995], ["Mg", 0.7128, 0.3496, 0.9196], ["O", 0.9895, 0.46, 0.7285], ["O", 0.6369, 0.8682, 0.7012], ["O", 0.8819, 0.8944, 0.9758], ["O", 0.6285, 0.6167, 0.4619], ["Al", 0.3775, 0.8748, 0.9211], ["O", 0.1365, 0.0798, 0.471], ["O", 0.2677, 0.6047, 0.7138], ["O", 0.6288, 0.302, 0.8122], ["Mg", 0.6275, 0.3657, 0.6972], ["Mg", 0.5431, 0.9364, 0.7517], ["Al", 0.2834, 0.3387, 0.8363], ["Mg", 0.191, 0.9463, 0.5174], ["Mg", 0.8712, 0.2387, 0.5532], ["Mg", 0.869, 0.5607, 0.5274], ["O", 0.7846, 0.287, 0.4995], ["Mg", 0.6443, 0.6824, 0.6866], ["O", 0.5403, 0.0481, 0.5924], ["O", 0.2569, 0.9565, 0.946], ["O", 0.4368, 0.5047, 0.587], ["O", 0.0547, 0.8266, 0.8813], ["Mg", 0.6743, 0.7027, 0.7849], ["O", 0.5898, 0.2186, 0.6643], ["O", 0.4927, 0.6215, 0.7868], ["O", 0.7935, 0.4756, 0.9571], ["Mg", 0.1902, 0.432, 0.9092], ["Mg", 0.9232, 0.7359, 0.6121], ["O", 0.3262, 0.4837, 0.8626], ["Mg", 0.5833, 0.9906, 0.6498], ["O", 0.9164, 0.9333, 0.4708], ["Mg", 0.7627, 0.1896, 0.6517], ["Mg", 0.7763, 0.9334, 0.8165], ["Mg", 0.9987, 0.0704, 0.8232], ["O", 0.3744, 0.2225, 0.8116], ["Mg", 0.4, 0.6488, 0.8442], ["Mg", 0.3328, 0.4204, 0.7293], ["O", 0.0092, 0.8726, 0.6345], ["Mg", 0.0546, 0.3476, 0.7892], ["O", 0.9046, 0.4834, 0.6496], ["O", 0.5348, 0.7415, 0.5464], ["O", 0.3267, 0.2707, 0.8898], ["O", 0.1272, 0.1207, 0.9731], ["Mg", 0.9318, 0.5297, 0.9188], ["Mg", 0.1672, 0.5482, 0.8311], ["Al", 0.9366, 0.3662, 0.6876], ["O", 0.7141, 0.5492, 0.8161], ["O", 0.5823, 0.5926, 0.9916], ["O", 0.8044, 0.287, 0.7035], ["O", 0.7265, 0.7045, 0.9529], ["Mg", 0.0586, 0.1856, 0.6039], ["O", 0.1873, 0.0086, 0.7177], ["O", 0.0205, 0.7285, 0.7247], ["Mg", 0.9203, 0.858, 0.5245], ["O", 0.0135, 0.5722, 0.8011], ["Mg", 0.5584, 0.6529, 0.931], ["Mg", 0.8158, 0.0649, 0.8996], ["O", 0.2264, 0.4161, 0.7854], ["O", 0.1182, 0.6449, 0.4652], ["O", 0.7099, 0.5308, 0.5552]]}, "structure_after_r2scan": {"lattice_angstrom": [[11.229, 0.0, 0.0], [0.0, 11.229, 0.0], [0.0, 0.0, 31.346]], "sites_fractional": [["Ge", 0.0141, 0.0123, 0.4411], ["Ge", 0.2257, 0.2211, 0.4501], ["Ge", 0.0222, 0.5197, 0.4434], ["Ge", 0.224, 0.7382, 0.446], ["Ge", 0.5225, 0.009, 0.4437], ["Ge", 0.7296, 0.2321, 0.451], ["Ge", 0.5142, 0.512, 0.4466], ["Ge", 0.7396, 0.7172, 0.4451], ["Ge", 0.3756, 0.1225, 0.4038], ["Ge", 0.3684, 0.6214, 0.4046], ["Ge", 0.8721, 0.1316, 0.403], ["Ge", 0.8759, 0.6152, 0.3985], ["Si", 0.13, 0.3705, 0.4033], ["Si", 0.1249, 0.8743, 0.3987], ["Si", 0.6253, 0.3716, 0.4041], ["Si", 0.6361, 0.8706, 0.4034], ["Si", 0.2505, 0.9993, 0.358], ["Si", 0.25, 0.4959, 0.3587], ["Si", 0.7516, 0.9993, 0.3589], ["Si", 0.7458, 0.4921, 0.3577], ["Ge", 0.9999, 0.2551, 0.3581], ["Ge", 0.9989, 0.7506, 0.3565], ["Ge", 0.4994, 0.2519, 0.3587], ["Ge", 0.5002, 0.7501, 0.36], ["Ge", 0.1264, 0.1236, 0.3134], ["Ge", 0.3736, 0.3764, 0.3134], ["Ge", 0.1264, 0.6236, 0.3134], ["Ge", 0.3736, 0.8764, 0.3134], ["Ge", 0.6264, 0.1236, 0.3134], ["Ge", 0.8736, 0.3764, 0.3134], ["Ge", 0.6264, 0.6236, 0.3134], ["Ge", 0.8736, 0.8764, 0.3134], ["Ge", 0.0014, 0.9986, 0.2677], ["Ge", 0.2486, 0.2514, 0.2677], ["Ge", 0.0014, 0.4986, 0.2677], ["Ge", 0.2486, 0.7514, 0.2677], ["Ge", 0.5014, 0.9986, 0.2677], ["Ge", 0.7486, 0.2514, 0.2677], ["Ge", 0.5014, 0.4986, 0.2677], ["Ge", 0.7486, 0.7514, 0.2677], ["Ge", 0.3736, 0.1236, 0.2229], ["Ge", 0.3736, 0.6236, 0.2229], ["Ge", 0.8736, 0.1236, 0.2229], ["Ge", 0.8736, 0.6236, 0.2229], ["Si", 0.1264, 0.3764, 0.2229], ["Si", 0.1264, 0.8764, 0.2229], ["Si", 0.6264, 0.3764, 0.2229], ["Si", 0.6264, 0.8764, 0.2229], ["Si", 0.2486, 0.9986, 0.1791], ["Si", 0.2486, 0.4986, 0.1791], ["Si", 0.7486, 0.9986, 0.1791], ["Si", 0.7486, 0.4986, 0.1791], ["Ge", 0.0014, 0.2514, 0.1791], ["Ge", 0.0014, 0.7514, 0.1791], ["Ge", 0.5014, 0.2514, 0.1791], ["Ge", 0.5014, 0.7514, 0.1791], ["Ge", 0.1264, 0.1236, 0.1343], ["Ge", 0.3736, 0.3764, 0.1343], ["Ge", 0.1264, 0.6236, 0.1343], ["Ge", 0.3736, 0.8764, 0.1343], ["Ge", 0.6264, 0.1236, 0.1343], ["Ge", 0.8736, 0.3764, 0.1343], ["Ge", 0.6264, 0.6236, 0.1343], ["Ge", 0.8736, 0.8764, 0.1343], ["Ge", 0.9973, 0.0074, 0.0875], ["Ge", 0.2527, 0.2479, 0.0872], ["Ge", 0.9995, 0.4997, 0.0863], ["Ge", 0.2417, 0.7568, 0.0894], ["Ge", 0.4994, 0.0027, 0.0862], ["Ge", 0.7444, 0.2545, 0.0873], ["Ge", 0.502, 0.4971, 0.0901], ["Ge", 0.7478, 0.7521, 0.0908], ["Ge", 0.3766, 0.1273, 0.0364], ["Ge", 0.365, 0.623, 0.049], ["Ge", 0.873, 0.1347, 0.0393], ["Ge", 0.8609, 0.6254, 0.0441], ["Si", 0.1394, 0.3827, 0.0428], ["Si", 0.1253, 0.8859, 0.0438], ["Si", 0.644, 0.4005, 0.0443], ["Si", 0.6367, 0.8816, 0.0449], ["Si", 0.2208, 0.0206, 0.9968], ["Si", 0.2789, 0.4893, 0.9988], ["Si", 0.7716, 0.9842, 0.998], ["Si", 0.734, 0.576, 0.9854], ["Ge", 0.0347, 0.2481, 0.9957], ["Ge", 0.9746, 0.7754, 0.0057], ["Ge", 0.4976, 0.294, 0.0027], ["Ge", 0.5113, 0.7362, 0.0115], ["O", 0.9893, 0.3148, 0.5685], ["O", 0.0746, 0.5416, 0.8886], ["Mg", 0.3417, 0.6945, 0.7598], ["O", 0.0097, 0.2488, 0.6714], ["O", 0.7824, 0.7236, 0.6652], ["O", 0.8696, 0.3161, 0.7984], ["Mg", 0.1755, 0.822, 0.8392], ["O", 0.8053, 0.7223, 0.4974], ["O", 0.4918, 0.3466, 0.7433], ["O", 0.2349, 0.291, 0.4999], ["O", 0.3536, 0.2528, 0.6038], ["Mg", 0.105, 0.9686, 0.9026], ["Al", 0.5064, 0.2283, 0.7838], ["O", 0.5974, 0.4762, 0.9014], ["O", 0.877, 0.9241, 0.7252], ["Al", 0.7628, 0.2449, 0.8356], ["Mg", 0.1369, 0.6808, 0.9191], ["Al", 0.7582, 0.864, 0.6941], ["Mg", 0.3396, 0.1003, 0.8645], ["Mg", 0.5375, 0.0975, 0.528], ["Mg", 0.0056, 0.4518, 0.608], ["O", 0.955, 0.5979, 0.5759], ["Mg", 0.6332, 0.3767, 0.5321], ["Mg", 0.8698, 0.1735, 0.7591], ["O", 0.9636, 0.4647, 0.4915], ["Mg", 0.3931, 0.8637, 0.5342], ["O", 0.0649, 0.8243, 0.5532], ["Al", 0.9986, 0.2555, 0.8914], ["O", 0.1692, 0.4028, 0.6238], ["Mg", 0.5829, 0.8617, 0.8705], ["Al", 0.2768, 0.6779, 0.6669], ["O", 0.8289, 0.7756, 0.7982], ["Mg", 0.4442, 0.3757, 0.9094], ["O", 0.2627, 0.8079, 0.4935], ["O", 0.2821, 0.7723, 0.8938], ["O", 0.7092, 0.0441, 0.9571], ["O", 0.3965, 0.0167, 0.6689], ["Al", 0.2994, 0.9265, 0.6987], ["O", 0.6295, 0.1138, 0.4677], ["O", 0.7552, 0.8978, 0.8827], ["Mg", 0.1366, 0.1425, 0.6884], ["O", 0.5096, 0.2608, 0.5365], ["O", 0.5131, 0.0997, 0.7526], ["Mg", 0.052, 0.8673, 0.6914], ["O", 0.5953, 0.8732, 0.8095], ["O", 0.5568, 0.6888, 0.8738], ["O", 0.212, 0.6434, 0.6162], ["Mg", 0.8488, 0.487, 0.7826], ["Mg", 0.3262, 0.0751, 0.6049], ["O", 0.2702, 0.9542, 0.5646], ["O", 0.4649, 0.9741, 0.4935], ["O", 0.6098, 0.4958, 0.6549], ["O", 0.4384, 0.6673, 0.664], ["Al", 0.6783, 0.5801, 0.8673], ["Mg", 0.1143, 0.6605, 0.5515], ["O", 0.2463, 0.6811, 0.8123], ["O", 0.8612, 0.1253, 0.6038], ["O", 0.8608, 0.3314, 0.8842], ["O", 0.8013, 0.8335, 0.5745], ["Mg", 0.5735, 0.1061, 0.9231], ["O", 0.2231, 0.5444, 0.9563], ["O", 0.1549, 0.0817, 0.6278], ["O", 0.114, 0.3064, 0.8568], ["Mg", 0.5334, 0.2357, 0.6002], ["O", 0.2764, 0.2447, 0.6973], ["O", 0.6915, 0.1816, 0.8846], ["Mg", 0.0846, 0.5835, 0.7462], ["O", 0.4611, 0.7795, 0.9582], ["O", 0.0429, 0.3146, 0.9425], ["Al", 0.4633, 0.5253, 0.6422], ["O", 0.6968, 0.3169, 0.5893], ["Mg", 0.9363, 0.6907, 0.8418], ["Mg", 0.8511, 0.7765, 0.9201], ["O", 0.7111, 0.5477, 0.733], ["Mg", 0.44, 0.1673, 0.701], ["Mg", 0.7313, 0.4729, 0.6121], ["O", 0.8186, 0.091, 0.8157], ["O", 0.8231, 0.6265, 0.8835], ["O", 0.0455, 0.1505, 0.7773], ["O", 0.2218, 0.8251, 0.6661], ["O", 0.9996, 0.7063, 0.9568], ["O", 0.4784, 0.4683, 0.4995], ["Mg", 0.1395, 0.9039, 0.6073], ["Mg", 0.8439, 0.9601, 0.6134], ["O", 0.5508, 0.264, 0.9494], ["O", 0.0475, 0.8943, 0.7941], ["O", 0.7199, 0.9813, 0.6586], ["Mg", 0.0913, 0.3769, 0.5236], ["Al", 0.2833, 0.3189, 0.6474], ["O", 0.3628, 0.863, 0.7441], ["O", 0.3685, 0.4345, 0.6698], ["Mg", 0.365, 0.3483, 0.5372], ["Al", 0.9382, 0.8226, 0.7627], ["O", 0.4589, 0.9786, 0.899], ["Mg", 0.5874, 0.4713, 0.7787], ["Mg", 0.6803, 0.7418, 0.5475], ["Mg", 0.1678, 0.0209, 0.7778], ["O", 0.1981, 0.0049, 0.8468], ["O", 0.9788, 0.0968, 0.8902], ["O", 0.3836, 0.3979, 0.9803], ["Mg", 0.501, 0.5878, 0.5441], ["O", 0.1987, 0.503, 0.5438], ["Al", 0.2534, 0.5086, 0.5952], ["Mg", 0.8614, 0.5958, 0.6998], ["Mg", 0.7053, 0.3401, 0.9214], ["O", 0.9627, 0.4595, 0.7289], ["O", 0.6324, 0.8141, 0.7233], ["O", 0.8768, 0.8941, 0.9801], ["O", 0.6205, 0.6234, 0.4615], ["Al", 0.3652, 0.868, 0.9252], ["O", 0.1388, 0.0917, 0.4664], ["O", 0.242, 0.6044, 0.7169], ["O", 0.6286, 0.2941, 0.8095], ["Mg", 0.6267, 0.3544, 0.6969], ["Mg", 0.5222, 0.9262, 0.757], ["Al", 0.2796, 0.3264, 0.8393], ["Mg", 0.156, 0.9367, 0.5174], ["Mg", 0.8322, 0.2439, 0.5599], ["Mg", 0.8523, 0.5607, 0.5265], ["O", 0.7644, 0.2898, 0.5017], ["Mg", 0.6184, 0.6566, 0.6905], ["O", 0.5147, 0.0575, 0.5871], ["O", 0.2495, 0.9546, 0.9507], ["O", 0.4131, 0.4999, 0.5884], ["O", 0.0332, 0.8128, 0.8808], ["Mg", 0.6518, 0.7098, 0.7827], ["O", 0.5775, 0.2038, 0.662], ["O", 0.4835, 0.6158, 0.7844], ["O", 0.7899, 0.4651, 0.9584], ["Mg", 0.1834, 0.4177, 0.9116], ["Mg", 0.8997, 0.7326, 0.6137], ["O", 0.3223, 0.4699, 0.8652], ["Mg", 0.5545, 0.0115, 0.6433], ["O", 0.9566, 0.9616, 0.4888], ["Mg", 0.753, 0.1641, 0.6539], ["Mg", 0.7564, 0.9257, 0.8194], ["Mg", 0.9925, 0.0489, 0.8265], ["O", 0.3739, 0.2149, 0.8148], ["Mg", 0.3981, 0.6294, 0.843], ["Mg", 0.3178, 0.4076, 0.7321], ["O", 0.9817, 0.8732, 0.6362], ["Mg", 0.052, 0.3202, 0.7948], ["O", 0.8752, 0.4648, 0.6501], ["O", 0.5135, 0.752, 0.5477], ["O", 0.3218, 0.2574, 0.8934], ["O", 0.1212, 0.117, 0.9817], ["Mg", 0.9156, 0.4977, 0.9111], ["Mg", 0.1561, 0.539, 0.8318], ["Al", 0.9147, 0.3568, 0.6903], ["O", 0.7057, 0.5482, 0.8151], ["O", 0.5812, 0.5892, 0.9945], ["O", 0.79, 0.2668, 0.7059], ["O", 0.7276, 0.6961, 0.9558], ["Mg", 0.025, 0.1877, 0.6123], ["O", 0.1669, 0.9949, 0.7174], ["O", 0.9922, 0.7193, 0.7241], ["Mg", 0.9111, 0.8401, 0.5267], ["O", 0.0025, 0.5706, 0.8026], ["Mg", 0.5573, 0.6429, 0.9333], ["Mg", 0.805, 0.0542, 0.9008], ["O", 0.2158, 0.4005, 0.7892], ["O", 0.1076, 0.6411, 0.4659], ["O", 0.6879, 0.5498, 0.5542]]}, "definitions": "The barrier for holes is the channel's valence edge less the insulator's, and that for electrons is the insulator's conduction edge less the channel's. By our own rule, the glass's valence edge passes over one filled level for every 20 anions, which in oxides usually puts it 0.2 to 0.7 eV under the highest, and with nitrogen can put it further. Its conduction edge passes over up to as many empty levels that are spread over fewer than ten atoms.", "run_times": ["r²SCAN and HSE06 on the channel's crystal in our DFT code (8 atoms): 227 s on 16 vCPUs (AMD EPYC).", "melt, quench and vibrations of the glass with PET-MAD, 6 runs (126 atoms): 2,616 to 4,400 s each on 4 vCPUs (AMD EPYC).", "r²SCAN relaxation of the glass in our DFT code, 6 runs (126 atoms): 61 to 354 s each on 16 vCPUs (AMD EPYC, Intel Xeon).", "levels of the glass in our DFT code, once with HSE06 and twice with dielectric-dependent PBE0, 6 runs (126 atoms): 252 to 393 s each on 16 vCPUs (AMD EPYC, Intel Xeon).", "melt and quench of the insulator on the channel with PET-MAD, 10 runs (251 atoms): 642 to 1,968 s each on 16 vCPUs (AMD EPYC, Intel Xeon).", "r²SCAN relaxation of the stack in our DFT code, 10 runs (251 atoms): 176 to 563 s each on 16 vCPUs (AMD EPYC, Intel Xeon)."]}